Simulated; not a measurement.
{"material": "amorphous W₆₃Ti₁₉Al₁₈", "nominal_atomic_percent": {"Al": 18.0, "Ti": 19.0, "W": 63.0}, "how_its_cells_were_made": "The learned potential PET-MAD-S 1.6 cooled 6 melts of about 100 atoms (starting temperature 3000 to 3300 K) at 33 to 310 K/ps, with its pressure corrected to DFT's, to 45% of their starting temperature, and then to 300 K in a few ps. VASP, in r²SCAN at one k-point, without spin, then relaxed each glass's atoms and volume at 0 K. So fast a quench leaves more disorder than a real glass has, and the composition may really crystallise or unmix.", "cells": 6, "density": {"method": "The volume that VASP's r²SCAN gave after the learned potential's quench.", "known_error": "Against 31 measured amorphous metals it was 3% high on average, and its root-mean-square error in a change was 9%.", "g_per_cm3": 13.3}, "resistivity": {"method": "Calculated by the Kubo–Greenwood formula, in r²SCAN without spin, by our plane-wave PAW DFT code, at 500 eV on a shifted 3×3×3 mesh. The formula's delta function is broadened to a half-width of 0.1 eV at 1/e of its height. The cells' conductivities are averaged over the axes and then over the cells. The structure is VASP's relaxed one, with no thermal motion, so the temperature enters only by the Fermi function. Spin–orbit coupling, localisation beyond the cell, and a real sample's impurities, voids and surfaces are left out.", "known_error": "It narrowly missed our bar on 93 measured amorphous metals with under 40% of Mn, Fe and Co. It was about 10% low on average, and the root-mean-square error of the logarithm was 26% (32% among films), against 53% for one constant. By a split made afterwards, the 71 that are based on transition metals give 21% against 28%, with 83% of clearly different pairs in the right order, where our bar is 85%. All ten that measure over 300 µΩ cm came out at 0.4 to 0.7 of that. Only one of the 93 held nitrogen, and none was a boride or phosphide of an early transition metal.", "numerical_tests": "In tests on other cells, a 4×4×4 mesh moved seven resistivities by −2 to +7%. In PBEsol, 200 atoms moved three glasses' by about 1%, and raised a better conductor's by 19%. Our own sum on VASP's matrix elements agreed within 3% in three cells, in r²SCAN and PBEsol.", "cautions": ["Some of these results are doubtful; see the notes after them."], "at_300_k_microohm_cm": 163.0, "its_standard_error_over_the_cells": 4.0, "by_cell_microohm_cm": {"1": 161.0, "2": 163.0, "3": 162.0, "4": 153.0, "5": 185.0, "6": 158.0}, "at_other_broadenings_microohm_cm": {"0.05 eV": 171.0, "0.2 eV": 159.0, "0.4 eV": 154.0}, "notes_on_the_results": {"cautions": ["In cells 2 and 5, Bragg reflections are stronger than in most of our glasses, and such partial order can lower the resistivity.", "In cells 2, 3, 5 and 6, the program found no broadening at which the conductivity is level at 300 K.", "Among the checked alloys that were calculated at 100 to 200 µΩ cm, one constant did as well as this method (22%), so a small difference from another such alloy may not be real."]}}, "thermal_conductivity": {"method": "The electrons' part is from the same Kubo–Greenwood sums, in r²SCAN without spin, by our plane-wave PAW DFT code. The vibrations' part is by the harmonic theory of Allen and Feldman, in r²SCAN without spin, by our plane-wave PAW DFT code. That relaxed the atoms of cells 1 and 2 again, and found the force constants by perturbation theory, at 500 eV and Γ with the levels smeared by 0.2 eV. They were interpolated to 4×4×4 wavevectors, and the theory's delta function was given a standard deviation of 0.51 to 0.53 meV. The structure is frozen at every temperature. Anharmonicity and the long free paths of sound waves are left out.", "known_error": "It failed our check on 17 totals from laboratories, with a root-mean-square error of the logarithm of 44%, against 42% for a guess from one resistivity for all. Without one paper's three Fe–Sn films, whose values are indirect, those are 27 and 39%. By a split made afterwards, the seven non-magnetic ones, all bulk glasses of Zr or Pd, give 9 and 15%, but are too few to judge by. The electrons' part has the resistivity's error. In five non-magnetic glasses the vibrations' part was 0.4 to 0.8 of what the measured total leaves after the Wiedemann–Franz law. Only room temperature was compared.", "total_at_300_k_w_per_m_k": 4.91, "electrons_part_at_300_k_w_per_m_k": 4.46, "their_lorenz_number_v2_per_k2": 2.43e-08, "vibrations_part_at_300_k_w_per_m_k": 0.45, "total_by_temperature_w_per_m_k": {"100 K": 1.87, "150 K": 2.66, "200 K": 3.42, "250 K": 4.17, "300 K": 4.91, "400 K": 6.42, "500 K": 7.95, "600 K": 9.51}}, "thermopower": {"method": "The same Kubo–Greenwood sums, in r²SCAN without spin, by our plane-wave PAW DFT code.", "known_error": "It isn't converged in the mesh or the broadening, and halving or doubling that flipped its sign in about a third of 270 alloys. In three papers' nine glasses, eight of them based on Ca or Ga, its sign was right, and its root-mean-square error was 4 µV/K, against 6 for guessing zero. It didn't follow their changes with composition.", "at_300_k_microvolt_per_k": 3.8, "its_standard_error_over_the_cells": 2.0, "at_other_broadenings_microvolt_per_k": {"0.05 eV": 5.1, "0.2 eV": 1.8}}, "density_of_states": {"method": "Our sums over the same levels, in r²SCAN without spin, by our plane-wave PAW DFT code, each broadened by exp(−x²/s²) with s = 0.15 eV, and counting both spins.", "known_error": "It wasn't checked against measurements. A measured Sommerfeld coefficient is larger than the bare one, by the electrons' coupling to vibrations and spins.", "at_the_fermi_level_per_ev_and_atom": 0.69, "bare_sommerfeld_coefficient_mj_per_k2_and_mole_of_atoms": 1.6, "by_depth_below_the_fermi_level_per_ev_and_atom": {"0.5 eV": 0.82, "1 eV": 0.92, "1.5 eV": 1.01, "2 eV": 1.06, "2.5 eV": 1.08, "3 eV": 0.95, "3.5 eV": 0.73, "4 eV": 0.66, "4.5 eV": 0.66, "5 eV": 0.53, "5.5 eV": 0.36, "6 eV": 0.25, "6.5 eV": 0.19, "7 eV": 0.16, "7.5 eV": 0.13, "8 eV": 0.12}}, "thermodynamics": {"method": "Our harmonic sums over the modes of cells 1 and 2, in r²SCAN without spin, by our plane-wave PAW DFT code, at constant volume and with no part for electrons or spins.", "known_error": "They weren't checked against measurements. They leave out anharmonicity, expansion, the glass transition and the configurational entropy.", "heat_capacity_j_per_g_k": {"100 K": 0.117, "150 K": 0.148, "200 K": 0.164, "250 K": 0.173, "300 K": 0.178, "400 K": 0.184, "500 K": 0.187, "600 K": 0.189}, "vibrational_entropy_at_300_k_j_per_k_and_mole_of_atoms": 33.3, "zero_point_energy_mev_per_atom": 33.3}, "notes_on_the_results": {"remarks": ["3 of the 6 melts showed Bragg peaks at first, and ended amorphous only when cooled again, faster."]}, "run_times": ["r²SCAN ground state and Kubo–Greenwood sums in our DFT code, 6 runs (100 atoms): 225 to 272 s each on 16 vCPUs (AMD EPYC).", "r²SCAN relaxation, perturbation theory and Allen–Feldman sums in our DFT code, 2 runs (100 atoms): 504 to 675 s each on 16 vCPUs (AMD EPYC)."]}